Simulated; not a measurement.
{"property": "capture of carriers at a defect's level", "host": "β-Si₃N₄", "formula": "Si3N4", "space_group": "P6_3/m", "defect": "Si on a site of N next to Ti on a site of Si", "symbol": "Si_N–Ti_Si", "level": "(-2/-3)", "lies_on": "site 2 of N's 2 kinds (3 Si at a mean 1.74 Å in the crystal)", "method": "Every value is calculated by DFT, and not measured, in our plane-wave PAW DFT code. Each is under its method's name: the screened hybrid HSE06; DD-r²SCAN, which is r²SCAN with a share of 1/ε∞ = 0.248 of unscreened exact exchange; the middle-range hybrid HISS; or plain r²SCAN, whose gap is too narrow. The cell has 168 sites, on r²SCAN's lattice, with one mean-value k-point and smooth cutoffs centred on 480 eV (HSE06 and HISS) and 510 eV (DD-r²SCAN and r²SCAN). Each charge's start came from a search of many sites, shapes and spins in r²SCAN and HSE06, on an earlier build. HSE06 relaxed those starts. To find two states that a downhill path joins, one charge's structure is then given the other charge and relaxed. Each method relaxed both states at those spins, and followed each along the line through the minima, with closed shells kept unpolarised. Lower electronic states were searched for at both minima's structures, and not at the other points. The points take a looser SCF tolerance than the default, which moved a test's energy by under 0.2 meV. Where the carrier leaves its orbital on the defect, the difference of the two curves is extended as a straight line. Levels have Kumagai and Oba's correction (Phys. Rev. B 89, 195205), and count from that method's own band edges. The ions beyond the cell are added, as a second vibration that a point charge displaces, to the relaxation energies, Huang–Rhys factors, light, barriers and cross-sections. Cross-sections follow Alkauskas, Yan and Van de Walle (Phys. Rev. B 90, 075202), on each method's anharmonic curves. All take HSE06's electron–phonon coupling with the bands within 26 meV of the edge, uncorrected for the cell's charge, and a point charge's Sommerfeld factor at HSE06's harmonic mean mass. That analysis is by our own code. There is no spin–orbit coupling, dispersion term, vibrational entropy or narrowing of the gap by vibrations.", "lab_check": {"result": "This kind missed most of the marks that were set before it was compared with measurements. Only its levels passed. The figures are HSE06's, mostly for Si, Ge and GaN, and no gate oxide or silicon nitride was checked.", "levels": "Passed in HSE06 and DD-r²SCAN, and missed in the other two. 55 of 57 were found, and missed by 0.13 eV on average (10% of the gap), and by up to 0.67. DD-r²SCAN's missed by 0.13, HISS's by 0.18 and r²SCAN's by 0.28. Differences within a host missed by 0.14 eV, which is 90% of their mean size, though those over 0.2 eV had the right sign in 93% of pairs. The only three in oxides (Ga₂O₃ and ZnO) were all about 0.4 eV too shallow (34 to 71% of their depth). HSE06's gaps of GaN and AlN are 8% too narrow, and the other hybrids' 5 to 16% too wide. Oxides' gaps may be further off.", "relaxation_energies": "Missed. 20 were too large by 0.17 eV on average (53% of the measured mean), as an offset and not a factor, and the other hybrids' were larger still. In GaN about 0.07 eV of that comes from how the measured ones are defined. Changes within a host were good to 28%, and those over 0.1 eV had the right sign in 96% of pairs. Ten phonon energies were 37% too low, largely as they leave out the ions beyond the cell.", "light": "Missed. All 16 energies were too low, by 0.45 eV on average (17%; DD-r²SCAN's missed by 12% and HISS's by 11%) and by up to 1.3 in ZnO, though changes over 0.2 eV within a host all had the right sign. Ten widths in GaN were within 11% on average, but their order was unreliable.", "cross_sections": "Missed badly. 30 of 44 got a value. The 16 that release under three times their relaxation energy were off by a median factor of 10, and by up to 10⁵. The other 14 were off by a median factor of about 6,000, and by up to 10¹⁰ or more, nearly all too low, as were all 7 at attractive centres.", "barriers": "Missed. The cross-sections' own had a value for only 11, which missed by 0.02 eV on average, or as much as their size. Of the 16 classical barriers on the curves, 8 were under 0.1 eV, and the rest were 0.12 to 2.3 eV. So a high barrier or a small cross-section here doesn't show that the real capture is slow."}, "known_error": "A random sample, of 69 levels of 25 defects, was repeated in HSE06 in a cell about twice as large, at one k-point. In gaps over 2 eV the levels moved by 0.3% of the gap on average, the relaxation energies by 1.5% of their mean and the barriers by 5% of theirs. In narrower gaps those were 1.3%, 7% and 27%, the last mostly in a few cases. Cross-sections typically moved under twofold, but at worst by over 10⁵ (in Ge). By the later, fuller set of those repeats, about one in nine distances between the minima, and one in seven Huang–Rhys factors, moved by 10% or more. Searching 26 crossings in all coordinates changed their barriers by about 20% of their mean, and lowered 5 by over 0.1 eV. In a small cell, VASP's HSE06 repeated 172 sums of the two relaxation energies to 0.3% of their mean in the wider gaps, and to 0.5% in the narrower. In one more it ended in another electronic state, and was 55% higher. A barrier that rests on an extended curve is rough. Searching 61 defects again, with three times the random moves, found a lower state at 7 of their 183 stable charges (4%).", "definitions": "Q is the mass-weighted distance along the straight line from the higher charge's minimum (x = 0) to the lower's (x = 1). A charge's relaxation energy is its energy at the other's structure above its own minimum. Its phonon energy is from the cell's curvature along Q about that minimum, and its Huang–Rhys factor counts the phonons in its relaxation. A barrier on the curves is the least classical energy at which the two states meet, with the carrier at its band's edge. Tunnelling or a crossing off the line can make a real activation energy far lower, and a repulsive centre's field adds to it. Marcus's is (released − λ)²/4λ, for the mean relaxation energy λ, where the two are within twofold. A capture is inverted if it releases more than the final charge's relaxation energy. Light's energies are vertical ones, between the level and that band's edge. They're given where they lie in the gap and both charges keep the carrier on the defect, and don't show that it glows. A width is at half height, for a Gaussian. It takes one vibration along the line for all those in the cell, and so is narrower than they would give wherever soft and stiff ones both take part. A cross-section is for direct capture by many phonons alone, into one final structure, and is the coefficient over √(3kT/m), with the density-of-states mass. It leaves out capture through excited or hydrogen-like states, other vibrations, Auger capture and light, so a real one can be far larger. The carrier is taken to be in its band, though many oxides trap holes by themselves. A host's atom between the sites, with an empty site beside it, has sometimes just swung aside by about 1 Å, with its bonds whole. A small v is a vacancy.", "notes_with_values_in_HSE06_unless_they_name_another_method": ["Some of these results are doubtful; see the notes after them."], "band_gap_eV": {"HSE06": 5.77, "DD-r²SCAN": 6.95, "HISS": 6.62, "r²SCAN": 4.99}, "level_above_valence_band_eV": {"HSE06": 4.97, "DD-r²SCAN": 5.47, "HISS": 5.46, "r²SCAN": 4.28}, "distance_between_the_minima_u½Å": {"HSE06": 2.35, "DD-r²SCAN": 1.05, "HISS": 0.99, "r²SCAN": 2.45}, "longest_move_of_an_atom_Å": {"HSE06": 0.2, "DD-r²SCAN": 0.08, "HISS": 0.07, "r²SCAN": 0.19}, "part_of_each_relaxation_energy_from_ions_beyond_the_cell_eV": 0.21, "states": [{"charge": -2, "net_spin_μB": 1, "structure_in_HSE06": "One Si lies between the sites, with 1 N at 1.96 Å and 1 Ti at 2.37 Å. One Ti lies 0.54 Å from a 4-fold site of Si, with 4 N at 1.98 to 2.57 Å and 3 Si at 2.37 to 2.58 Å. A 3-fold site of N is empty, 2.25 Å from the Si and 1.36 Å from the Ti. Those two atoms are 2.37 Å apart.", "relaxation_energy_eV": {"HSE06": 0.82, "DD-r²SCAN": 0.56, "HISS": 0.55, "r²SCAN": 0.78}, "phonon_energy_meV": {"HSE06": 32, "DD-r²SCAN": 52, "HISS": 55, "r²SCAN": 30}, "Huang_Rhys_factor": {"HSE06": 21.0, "DD-r²SCAN": 8.3, "HISS": 7.9, "r²SCAN": 21.0}}, {"charge": -3, "net_spin_μB": 0, "structure_in_HSE06": "One Si lies between the sites, with 1 N at 1.99 Å and 1 Ti at 2.30 Å. One Ti lies 0.46 Å from a 4-fold site of Si, with 3 N at 2.04 to 2.17 Å and 3 Si at 2.30 to 2.57 Å. A 3-fold site of N is empty, 2.41 Å from the Si and 1.35 Å from the Ti. Those two atoms are 2.30 Å apart.", "relaxation_energy_eV": {"HSE06": 0.65, "DD-r²SCAN": 0.54, "HISS": 0.54, "r²SCAN": 0.64}, "phonon_energy_meV": {"HSE06": 29, "DD-r²SCAN": 50, "HISS": 54, "r²SCAN": 29}, "Huang_Rhys_factor": {"HSE06": 17.0, "DD-r²SCAN": 8.2, "HISS": 7.9, "r²SCAN": 17.0}}], "electron_capture": {"reaction": "Si_N–Ti_Si(-2) + e⁻ → Si_N–Ti_Si(-3)", "centre": "repulsive", "energy_released_eV": {"HSE06": 0.8, "DD-r²SCAN": 1.48, "HISS": 1.16, "r²SCAN": 0.7}, "barrier_on_the_curves_eV": {"HSE06": 0.01, "r²SCAN": 0.0}, "Marcus's_barrier_eV": {"HSE06": 0.0, "DD-r²SCAN": 0.4, "HISS": 0.17, "r²SCAN": 0.0}, "emitted_light_eV": {"HSE06": 0.15, "DD-r²SCAN": 0.94, "HISS": 0.62, "r²SCAN": 0.06}, "its_width_at_0_K_eV": {"DD-r²SCAN": 0.49}, "absorbed_light_that_frees_the_carrier_eV": {"HSE06": 1.61, "DD-r²SCAN": 2.03, "HISS": 1.72, "r²SCAN": 1.49}, "doubts_on_the_cross_section": "A point charge overstates the repulsion of so heavy or weakly screened a carrier.", "direct_multiphonon_cross_section_at_300_K_cm²": {"HSE06": 1.7e-19, "DD-r²SCAN": 1.1e-22, "HISS": 2.5e-21, "r²SCAN": 2.3e-19}, "its_range_among_the_hybrids_in_decades": 3.2, "in_HSE06": {"coupling_eV_per_u½Å": 0.039, "coupling_taken_at": "Si_N–Ti_Si(-3)", "Sommerfeld_factor_at_300_K": 1.1e-05, "coefficient_at_300_K_cm³_per_s": 2.3e-12, "cross_section_cm²": {"150 K": 5.1e-21, "450 K": 8.4e-19}, "its_activation_energy_near_300_K_eV": 0.11}}, "hole_capture": {"reaction": "Si_N–Ti_Si(-3) + h⁺ → Si_N–Ti_Si(-2)", "centre": "attractive", "energy_released_eV": {"HSE06": 4.97, "DD-r²SCAN": 5.47, "HISS": 5.46, "r²SCAN": 4.28}, "barrier_rests_on_an_extended_curve_in": "HSE06 and r²SCAN", "barrier_on_the_curves_eV": {"HSE06": "over 2.5", "DD-r²SCAN": "over 2.5", "HISS": "over 2.5", "r²SCAN": "over 2.5"}, "Marcus's_barrier_eV": {"HSE06": "over 2.5", "DD-r²SCAN": "over 2.5", "HISS": "over 2.5", "r²SCAN": "over 2.5"}, "emitted_light_eV": {"HSE06": 4.15, "DD-r²SCAN": 4.92, "HISS": 4.91, "r²SCAN": 3.5}, "its_width_at_0_K_eV": {"HSE06": 0.5, "DD-r²SCAN": 0.5, "HISS": 0.51, "r²SCAN": 0.49}, "absorbed_light_that_frees_the_carrier_eV": {"HSE06": 5.62, "DD-r²SCAN": 6.01, "HISS": 6.01, "r²SCAN": 4.93}, "doubts_on_the_cross_section": "In HSE06 the capture releases over three times its relaxation energy, where one vibration gives far too little, and other routes usually take over. An attractive centre often captures much faster through its hydrogen-like states.", "direct_multiphonon_cross_section_at_300_K_cm²": {"HSE06": "under 1e-24", "DD-r²SCAN": "under 1e-24", "HISS": "under 1e-24", "r²SCAN": "under 1e-24"}, "in_HSE06": {"coupling_eV_per_u½Å": 0.019, "coupling_taken_at": "Si_N–Ti_Si(-2)", "Sommerfeld_factor_at_300_K": 62.0}}, "agreement_between_methods": {"the_level_lies": {"in the gap's upper half": "HSE06, DD-r²SCAN, HISS and r²SCAN"}, "the_lower_barrier_on_the_curves_is": {"the electron's": "HSE06, DD-r²SCAN, HISS and r²SCAN"}, "the_electron's_capture_is": {"inverted": "HSE06, DD-r²SCAN, HISS and r²SCAN"}, "the_hole's_capture_is": {"inverted": "HSE06, DD-r²SCAN, HISS and r²SCAN"}, "range_of_λ_among_the_hybrids_as_percent_of_its_mean": 31}, "atoms_in_HSE06": {"orbital_that_takes_the_carrier": "By Löwdin's projections at x = 0.5 and one k-point, which can make like atoms differ, it has 45% on Si1 (mostly p) and 27% on Ti1 (mostly d), and 2% on the half of the atoms that is furthest from the defect.", "bonds_and_near_distances_that_change_most_Å_from_-2_to_-3": ["N4–Ti1 2.567 → 2.798", "Si4–N5 1.742 → 1.829", "Si1–Ti1 2.375 → 2.297", "Ti1–N1 2.233 → 2.173", "N2–Ti1 1.984 → 2.042", "N3–Ti1 2.018 → 2.047"], "columns": "atom | place at x = 0, in Å from the defect's middle | move to x = 1, in Å | moments at x = 0 and 1, in μB | Bader charges likewise", "nearest_atoms": ["Si1 | 1.43 -0.16 -0.30 | 0.12 0.08 -0.10 | 0.42 0.00 | 0.20 -0.20", "Ti1 | -0.88 0.37 -0.44 | 0.18 -0.01 -0.03 | 0.18 0.00 | 1.55 1.51", "Si2 | -0.41 -1.82 0.59 | 0.03 0.00 -0.01 | 0.02 0.00 | 1.89 1.85", "Si3 | -0.60 0.73 2.09 | 0.01 0.00 -0.02 | 0.02 0.00 | 1.89 1.84", "N1 | 0.91 1.69 -0.65 | 0.02 0.10 0.01 | 0.03 0.00 | -2.37 -2.37", "N2 | -2.12 1.90 -0.66 | 0.05 -0.04 -0.02 | 0.01 0.00 | -2.26 -2.28", "N3 | -0.64 -0.38 -2.31 | -0.19 -0.03 -0.06 | 0.06 0.00 | -2.26 -2.29", "N4 | -3.25 -0.59 -0.70 | -0.06 -0.03 0.00 | 0.00 0.00 | -2.38 -2.39", "Si4 | 4.04 1.11 -0.70 | -0.15 -0.08 0.03 | 0.01 0.00 | 3.16 3.02", "N5 | 5.64 1.80 -0.71 | -0.07 -0.04 0.01 | 0.00 0.00 | -2.39 -2.37"]}, "curves_in_HSE06": {"columns": "x | Q in u½Å | the cell's energy in eV above its own minimum, of Si_N–Ti_Si(-2) | of Si_N–Ti_Si(-3). Brackets mark a point that the curve leaves out, as one charge's electrons are changing their state there or before it, and a dash one that wasn't obtained.", "points": ["-1.84 | -4.34 | 2.764 | (4.416)", "-1.31 | -3.07 | 1.263 | 2.658", "-0.89 | -2.09 | 0.623 | 1.672", "-0.46 | -1.09 | 0.159 | 0.957", "0.00 | 0.00 | 0.000 | 0.441", "0.25 | 0.59 | 0.041 | 0.254", "0.50 | 1.18 | 0.160 | 0.118", "0.75 | 1.76 | 0.350 | 0.031", "1.00 | 2.35 | 0.611 | 0.000", "1.54 | 3.62 | 1.446 | 0.191", "1.93 | 4.53 | 2.340 | 0.650", "2.29 | 5.39 | 3.501 | 1.443", "2.65 | 6.22 | (5.007) | 2.643"]}, "host_crystal": {"primitive_cell_Å": ["0.0000 0.0000 -2.9061", "3.8027 -6.5865 0.0000", "-7.6055 0.0000 0.0000"], "supercell_matrix": [[0, 2, 1], [0, 1, -1], [-4, -1, 0]], "nearest_image_Å": 13.2, "means_over_directions_in_r²SCAN": {"optical_permittivity": 4.02, "static_permittivity": 7.75, "mean_longitudinal_optical_phonon_meV": 130}, "masses_of_one_band_and_valley_in_HSE06": {"electron": {"density_of_states": 0.71, "harmonic_mean": 0.47}, "hole": {"density_of_states": 1.0, "harmonic_mean": 0.96}}}, "notes_on_the_results": {"notes_with_values_in_HSE06_unless_they_name_another_method": ["This Si_N–Ti_Si(-2) lies 0.54 eV above the lowest that was found at that charge, and so is metastable. The level between the two charges' lowest states is at 5.51 eV from the valence band's edge.", "In the search for starts Si_N–Ti_Si(-3) had another spin within 0.1 eV, so its spin is undecided.", "At the other charge's structure Si_N–Ti_Si(-3) has a lower electronic state than the one whose values are given: by 0.24 eV in HSE06 (net spin 0 μB) and 0.17 eV in r²SCAN (net spin 0 μB).", "In the search for starts this pair at -2 and -3 lay above its separated parts at every Fermi level, so there it isn't bound, and would last only while they can't move."]}, "run_times": ["HSE06 relaxation and search for lower electronic states in our DFT code, 4 runs (168 atoms): 24 to 45 s each on one H100.", "HSE06 in our DFT code: both charges' relaxations, the points of both curves, and the searches for lower electronic states (168 atoms): 191 s on one H100.", "HSE06 relaxation of the perfect supercell, and band edges in the primitive cell, in our DFT code (168 atoms): 27 s on one H200.", "HSE06 electron–phonon couplings with the band edges in our DFT code (168 atoms): 108 s on one H100.", "DD-r²SCAN in our DFT code: both charges' relaxations, the points of both curves, and the searches for lower electronic states (168 atoms): 302 s on one H100.", "DD-r²SCAN relaxation of the perfect supercell, and band edges in the primitive cell, in our DFT code (168 atoms): 17 s on one H200.", "HISS in our DFT code: both charges' relaxations, the points of both curves, and the searches for lower electronic states (168 atoms): 286 s on one H100.", "HISS relaxation of the perfect supercell, and band edges in the primitive cell, in our DFT code (168 atoms): 37 s on one H200.", "r²SCAN in our DFT code: both charges' relaxations, the points of both curves, and the searches for lower electronic states (168 atoms): 614 s on 32 vCPUs (Intel Xeon 6975P-C).", "r²SCAN relaxation of the perfect supercell, and band edges in the primitive cell, in our DFT code (168 atoms): 12 s on 32 vCPUs (AMD EPYC)."]}